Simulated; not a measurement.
{"formula": "Rb2CuF4", "space_group": "Cmce", "property": "orbital make-up of the electronic states", "method": {"name": "r²SCAN+U (U = 3 eV on Cu), with Löwdin's projections of the states", "program": "our DFT code", "known_error": "In our tests on eleven compounds of Cr to Ni, VASP's U, which acts on other orbitals than our DFT code's, gave the d states 1 to 9 points more of the valence edge, in one made the lowest empty state another band's, and moved the d states' centre up by up to 0.4 eV and the anion's p down by up to 0.6 in the five where those were compared, while another choice of orbitals often changes a share by 10 to 60% of itself."}, "notes": ["Our DFT code projects the states on free atoms' orbitals, made orthogonal by Löwdin's method, and our own script averages over energy, so counts and shares are approximate.", "A shell's centre is the mean energy of the middle 80% of its filled states, over all its element's atoms, and its marks are the means around their 10% and 90% points. Its count includes its share of the bonds, so a formally empty shell has one too.", "What a shell has below the lowest energy that is counted, as in the 2s bands of N, O and F, is left out, so its count can be short.", "Energies are from the valence-band top, and states are counted down to −12 eV, or −17 for Rb 4p. A shell may have gaps between its marks, so its centre is a mean and needn't be a level. Weight in a distant band can pull a mark far out, and the centre too.", "The U lowers the filled states of the shell that it acts on and raises the empty ones, so these figures depend on its size.", "The shares of the highest filled and the lowest empty state are means over any states that are degenerate with them. Those within 0.3 eV can differ, since a flatter band nearby can outweigh that state.", "The rest of the states lies in shells that aren't named, such as most elements' outer s, or in no orbital, as between the atoms. Most metals' empty p shells aren't projected on, so their neighbours' counts and shares take in part of that weight.", "These states are calculated without spin–orbit coupling, which would split Rb 4p.", "The remaining notes are on the crystal's structure and ground state.", "In our tests on five chlorides and bromides, the gap in r²SCAN with a U was up to 1.5 eV too narrow. We have tested no fluoride, whose gap may be several eV too narrow.", "r²SCAN+U can choose the wrong magnetic order, or give one to a crystal that really has none."], "caution": "The crystal's structure or ground state is in some doubt; see the notes after the results.", "values": {"filled_shells": {"Rb 4p": {"electrons_per_atom": 6.0, "centre_eV": -8.35, "lower_mark_eV": -8.6, "upper_mark_eV": -8.1}, "Cu 3d": {"electrons_per_atom": 9.1, "centre_eV": -2.67, "lower_mark_eV": -4.8, "upper_mark_eV": -0.7}, "F 2p": {"electrons_per_atom": 5.8, "centre_eV": -2.39, "lower_mark_eV": -4.3, "upper_mark_eV": -1.2}}, "shares_within_0.3_eV_of_the_valence_band_top_percent": {"Cu 3d": 50, "F 2p": 47, "the rest": 3}, "shares_within_0.3_eV_of_the_conduction_band_bottom_percent": {"Cu 3d": 76, "F 2p": 21, "the rest": 3}, "shares_of_the_highest_filled_state_percent": {"F 2p": 60, "Cu 3d": 39, "the rest": 2}, "shares_of_the_lowest_empty_state_percent": {"Cu 3d": 77, "F 2p": 20, "the rest": 3}, "other_spins_edge_below_the_valence_band_top_eV": 0.04, "other_spins_edge_above_the_conduction_band_bottom_eV": 2.15, "top_and_bottom_have_opposite_spins": true}, "structure": {"cell": {"a": 13.308, "b": 5.985, "c": 5.985}, "sites": [["Rb", "8d", 0.3569, 0, 0], ["Cu", "4a", 0, 0, 0], ["F", "8d", 0.1457, 0, 0], ["F", "8f", 0, 0.2258, 0.2258]], "relaxed_in": "r²SCAN+U (U = 3 eV on Cu)", "starting_structure": "a guess, made by putting other elements into another crystal's structure, and relaxing or resizing it with learned potentials"}, "ground_state": {"method": "r²SCAN+U", "program": "our DFT code", "energy_above_hull_meV_per_atom": 0, "magnetic_order": "ferromagnetic", "kind_of_order_is_decided_in_this_method": false}, "notes_on_the_results": {"notes": ["The highest energy at which Rb 4p holds most of the states is −8.09 eV, and the next band begins 2.25 eV above that.", "The remaining notes are on the crystal's structure and ground state.", "The magnetic order is undecided, since the lowest states are too close to rank with confidence.", "The electrons with a U may settle in several states, and this is the lowest that a search found in this cell."]}, "run_times": {"this_property": ["Our DFT code, r²SCAN+U single point with density of states (14 atoms, 5×5×5 k-mesh, 10×10×10 k-mesh for the density of states, spin-polarised): 81 s on 16 vCPUs (Intel Xeon)."]}}